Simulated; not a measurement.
{"formula": "Sc4SBr6", "space_group": "Pbam", "property": "electric field gradients and quadrupole couplings", "method": {"name": "r²SCAN+rVV10", "program": "dft", "known_error": "In our tests on 74 crystals, 83 quadrupole couplings of various elements lay typically 10% from the measured ones, and within 25% four times in five, though small ones can be far off."}, "notes": ["The gradients are for atoms at rest. Vzz is the tensor's principal value of largest size. A coupling is the size of eQVzz/h, for the isotope's tabulated quadrupole moment Q (Stone, IAEA, INDC(NDS)-0833, 2021). A site's number counts its element's sites in the structure's order."], "caution": "Some of these results are doubtful; see the notes after them.", "structure": {"cell": {"a": 12.249, "b": 12.855, "c": 3.785}, "sites": [["Sc", "4g", 0.1246, 0.1488, 0], ["Sc", "4h", 0.1056, 0.9199, 0.5], ["S", "2a", 0, 0, 0], ["Br", "4g", 0.2378, 0.8252, 0], ["Br", "4h", 0.0153, 0.2594, 0.5], ["Br", "4h", 0.238, 0.5731, 0.5]], "relaxed_in": "r²SCAN+rVV10", "starting_structure": "a guess, made by putting other elements into another crystal's structure, and relaxing or resizing it with learned potentials"}, "values": {"sites": {"Sc1": {"Vzz_1e21_V_per_m2": -1.8, "asymmetry": 0.2, "isotope": "45Sc", "quadrupole_coupling_size_MHz": 9.55, "highest_NQR_line_MHz": 2.04}, "Sc2": {"Vzz_1e21_V_per_m2": 0.83, "asymmetry": 0.25, "isotope": "45Sc", "quadrupole_coupling_size_MHz": 4.44, "highest_NQR_line_MHz": 0.945}, "S": {"Vzz_1e21_V_per_m2": 0.76, "asymmetry": 0.4, "isotope": "33S", "quadrupole_coupling_size_MHz": 1.28, "highest_NQR_line_MHz": 0.657}, "Br1": {"Vzz_1e21_V_per_m2": -16.4, "asymmetry": 0.91, "Vzz_axis": "at 84° to its shortest bond (to Sc)", "isotope": "79Br", "quadrupole_coupling_size_MHz": 123, "highest_NQR_line_MHz": 69.2}, "Br2": {"Vzz_1e21_V_per_m2": -3.6, "asymmetry": 0.79, "Vzz_axis": "at 71° to its shortest bond (to Sc)", "isotope": "79Br", "quadrupole_coupling_size_MHz": 26.8, "highest_NQR_line_MHz": 14.8}, "Br3": {"Vzz_1e21_V_per_m2": -3.78, "asymmetry": 0.73, "Vzz_axis": "along b", "isotope": "79Br", "quadrupole_coupling_size_MHz": 28.2, "highest_NQR_line_MHz": 15.3}}}, "ground_state": {"method": "r²SCAN+rVV10", "program": "dft", "energy_above_hull_meV_per_atom": 10, "magnetic_order": "none"}, "notes_on_the_results": {"notes": ["By Löwdin's projections, Br1's p orbital along the axis of Vzz holds 1.92 electrons, and the two across it 1.78 each on average; Br2's p orbital along the axis of Vzz holds 1.80 electrons, and the two across it 1.79 each on average; Br3's p orbital along the axis of Vzz holds 1.80 electrons, and the two across it 1.79 each on average. These counts move charge from anions to cations, so they compare only between sites with like neighbours, and to about 0.03 electron. In our tests an imbalance of under 0.2 electron followed the gradient poorly.", "At Sc1, Sc2 and S, a coarser mesh of k-points may change the gradient by up to a quarter, or by 0.04 × 10²¹ V/m² where it is small.", "Where the asymmetry is near 1, Vzz's sign and axis say little."]}, "run_times": {"this_property": ["r²SCAN+rVV10 single point with electric field gradients, 2 runs (22 atoms): 34 s (162 k-points) and 35 s (312 k-points) on 16 vCPUs (Intel Xeon).", "r²SCAN+rVV10 single point (22 atoms, 162 k-points): 42 s on 16 vCPUs (Intel Xeon).", "Together these used 30 vCPU-minutes."]}}